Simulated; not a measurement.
{"formula": "KSiF5", "space_group": "Imm2", "property": "electric field gradients and quadrupole couplings", "method": {"name": "r²SCAN", "program": "dft", "known_error": "In our tests on 74 crystals, 83 quadrupole couplings of various elements lay typically 10% from the measured ones, and within 25% four times in five, though small ones can be far off."}, "notes": ["The gradients are for atoms at rest. Vzz is the tensor's principal value of largest size. A coupling is the size of eQVzz/h, for the isotope's tabulated quadrupole moment Q (Stone, IAEA, INDC(NDS)-0833, 2021). A site's number counts its element's sites in the structure's order.", "The remaining notes are on the crystal's structure and ground state.", "The gap of a halide in r²SCAN is typically 25 to 35% too narrow, by our tests."], "values": {"sites": {"K": {"Vzz_1e21_V_per_m2": -1.71, "asymmetry": 0.76, "Vzz_axis": "along c", "isotope": "39K", "quadrupole_coupling_size_MHz": 2.49, "highest_NQR_line_MHz": 1.36}, "Si": {"Vzz_1e21_V_per_m2": 2.1, "asymmetry": 0.05}, "F1": {"Vzz_1e21_V_per_m2": 11.4, "asymmetry": 0.27}, "F2": {"Vzz_1e21_V_per_m2": 11.3, "asymmetry": 0.31}, "F3": {"Vzz_1e21_V_per_m2": 12.3, "asymmetry": 0.56}}}, "structure": {"cell": {"a": 6.242, "b": 8.202, "c": 4.576}, "sites": [["K", "2a", 0, 0, 0], ["Si", "2b", 0, 0.5, 0.0197], ["F", "2b", 0, 0.5, 0.3718], ["F", "4c", 0.2326, 0, 0.5008], ["F", "4d", 0, 0.3179, 0.8811]], "relaxed_in": "r²SCAN", "starting_structure": "a calculated one from the Alexandria database"}, "ground_state": {"method": "r²SCAN", "program": "dft", "energy_above_hull_meV_per_atom": 35, "magnetic_order": "none"}, "run_times": {"this_property": ["r²SCAN single point with electric field gradients (7 atoms, 360 k-points): 13 s on 4 vCPUs (Intel Xeon)."]}}